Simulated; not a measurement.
{"formula": "C18H18O4", "space_group": "P-1", "property": "electric field gradients and quadrupole couplings", "method": {"name": "r²SCAN+rVV10", "program": "dft", "known_error": "In our tests on 74 crystals, 83 quadrupole couplings of various elements lay typically 10% from the measured ones, and within 25% four times in five, though small ones can be far off."}, "notes": ["The gradients are for atoms at rest. Vzz is the tensor's principal value of largest size. A coupling is the size of eQVzz/h, for the isotope's tabulated quadrupole moment Q (Stone, IAEA, INDC(NDS)-0833, 2021). A site's number counts its element's sites in the structure's order.", "Our tests had no ²H. Where water or a CH₃, NH₃ or NH₄ group turns, a measured coupling is an average, and can be far smaller.", "The remaining notes are on the crystal's structure and ground state.", "In a crystal of molecules, the gap in r²SCAN+rVV10 was typically 35 to 45% narrower than by G₀W₀ in our tests."], "values": {"sites": {"C1": {"Vzz_1e21_V_per_m2": 3.43, "asymmetry": 0.09}, "C2": {"Vzz_1e21_V_per_m2": 1.91, "asymmetry": 0.28}, "C3": {"Vzz_1e21_V_per_m2": 3.41, "asymmetry": 0.12}, "C4": {"Vzz_1e21_V_per_m2": 2.04, "asymmetry": 0.2}, "C5": {"Vzz_1e21_V_per_m2": 2.46, "asymmetry": 0.35}, "C6": {"Vzz_1e21_V_per_m2": -3.77, "asymmetry": 0.13}, "C7": {"Vzz_1e21_V_per_m2": 5.09, "asymmetry": 0.22}, "C8": {"Vzz_1e21_V_per_m2": 4.72, "asymmetry": 0.11}, "C9": {"Vzz_1e21_V_per_m2": -0.62, "asymmetry": 0.78}, "H1": {"Vzz_1e21_V_per_m2": 2.95, "asymmetry": 0.04, "isotope": "2H", "quadrupole_coupling_size_MHz": 0.204, "highest_NQR_line_MHz": 0.154}, "H2": {"Vzz_1e21_V_per_m2": 2.83, "asymmetry": 0.09, "isotope": "2H", "quadrupole_coupling_size_MHz": 0.196, "highest_NQR_line_MHz": 0.151}, "H3": {"Vzz_1e21_V_per_m2": 2.62, "asymmetry": 0.08, "isotope": "2H", "quadrupole_coupling_size_MHz": 0.181, "highest_NQR_line_MHz": 0.14}, "H4": {"Vzz_1e21_V_per_m2": 2.85, "asymmetry": 0.05, "isotope": "2H", "quadrupole_coupling_size_MHz": 0.197, "highest_NQR_line_MHz": 0.15}, "H5": {"Vzz_1e21_V_per_m2": 2.7, "asymmetry": 0.03, "isotope": "2H", "quadrupole_coupling_size_MHz": 0.187, "highest_NQR_line_MHz": 0.142}, "H6": {"Vzz_1e21_V_per_m2": 2.82, "asymmetry": 0.08, "isotope": "2H", "quadrupole_coupling_size_MHz": 0.195, "highest_NQR_line_MHz": 0.15}, "H7": {"Vzz_1e21_V_per_m2": 2.39, "asymmetry": 0.05, "isotope": "2H", "quadrupole_coupling_size_MHz": 0.165, "highest_NQR_line_MHz": 0.126}, "H8": {"Vzz_1e21_V_per_m2": 2.72, "asymmetry": 0.0, "isotope": "2H", "quadrupole_coupling_size_MHz": 0.188, "highest_NQR_line_MHz": 0.141}, "H9": {"Vzz_1e21_V_per_m2": 2.65, "asymmetry": 0.06, "isotope": "2H", "quadrupole_coupling_size_MHz": 0.183, "highest_NQR_line_MHz": 0.14}, "O1": {"Vzz_1e21_V_per_m2": -17.6, "asymmetry": 0.25, "Vzz_axis": "at 90° to its shortest bond (to C)", "isotope": "17O", "quadrupole_coupling_size_MHz": 10.9, "highest_NQR_line_MHz": 3.23}, "O2": {"Vzz_1e21_V_per_m2": 16.4, "asymmetry": 0.59, "Vzz_axis": "at 29° to its shortest bond (to C)", "isotope": "17O", "quadrupole_coupling_size_MHz": 10.2, "highest_NQR_line_MHz": 2.88}}}, "structure": {"cell": {"a": 4.322, "b": 7.912, "c": 10.866, "alpha": 74.58, "beta": 86.18, "gamma": 81.06}, "sites": [["C", "2i", 0.054, 0.2783, 0.2021], ["C", "2i", 0.0496, 0.5707, 0.3006], ["C", "2i", 0.1017, 0.5706, 0.6336], ["C", "2i", 0.0986, 0.719, 0.6803], ["C", "2i", 0.2034, 0.4168, 0.135], ["C", "2i", 0.2052, 0.5634, 0.1846], ["C", "2i", 0.2486, 0.8687, 0.6075], ["C", "2i", 0.3953, 0.8391, 0.1616], ["C", "2i", 0.4171, 0.0413, 0.9369], ["H", "2i", 0.0518, 0.1646, 0.1648], ["H", "2i", 0.0415, 0.6855, 0.3378], ["H", "2i", 0.1626, 0.9065, 0.1795], ["H", "2i", 0.2249, 0.5659, 0.5439], ["H", "2i", 0.1923, 0.1181, 0.9541], ["H", "2i", 0.3219, 0.4146, 0.0444], ["H", "2i", 0.3738, 0.8522, 0.5181], ["H", "2i", 0.3666, 0.9377, 0.8949], ["H", "2i", 0.5157, 0.7914, 0.2523], ["O", "2i", 0.2409, 1.007, 0.6389], ["O", "2i", 0.3621, 0.6909, 0.1128]], "relaxed_in": "r²SCAN+rVV10", "starting_structure": "a measured one from the Crystallography Open Database"}, "ground_state": {"method": "r²SCAN+rVV10", "program": "dft", "energy_above_hull_meV_per_atom": 203, "magnetic_order": "none"}, "notes_on_the_results": {"notes": ["By Löwdin's projections, O1's p orbital along the axis of Vzz holds 1.85 electrons, and the two across it 1.45 each on average; O2's p orbital along the axis of Vzz holds 1.26 electrons, and the two across it 1.72 each on average. These counts move charge from anions to cations, so they compare only between sites with like neighbours, and to about 0.03 electron. In our tests such counts followed large changes of a gradient, but not always those of about 10%.", "The remaining notes are on the crystal's structure and ground state.", "Its volume ends 6% smaller than in the measured structure from which it began. The calculation leaves out thermal and zero-point expansion."]}, "run_times": {"this_property": ["r²SCAN+rVV10 single point with electric field gradients (40 atoms, 135 k-points): 25 s on 16 vCPUs (Intel Xeon).", "r²SCAN+rVV10 single point (40 atoms, 135 k-points): 31 s on 16 vCPUs (Intel Xeon).", "Together these used 15 vCPU-minutes."]}}